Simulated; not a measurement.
{"formula": "Na3YIn2O6", "space_group": "C2/m", "property": "refractive index and optical absorption", "method": {"name": "r²SCAN by independent particles, moved to HSE06's gap, without excitons, local fields, phonons or spin–orbit coupling", "program": "dft", "known_error": "In our tests on 54 crystals with direct gaps over 1.2 eV, it missed the refractive index measured below the gap by 3% on average, while Abbe numbers were about a quarter too high, and absorption near the edge was often only half the measured."}, "notes": ["The remaining notes are on the crystal's structure and ground state.", "The gap in r²SCAN is typically 20 to 30% too narrow, by our tests."], "structure": {"cell": {"a": 5.688, "b": 9.86, "c": 5.808, "beta": 108.94}, "sites": [["Na", "2a", 0, 0, 0], ["Na", "4g", 0, 0.3283, 0], ["Y", "2d", 0, 0.5, 0.5], ["In", "4h", 0, 0.1664, 0.5], ["O", "4i", 0.23, 0, 0.7167], ["O", "8j", 0.2423, 0.3292, 0.715]], "relaxed_in": "r²SCAN", "starting_structure": "a calculated one from the Alexandria database"}, "values": {"refractive_index_at_long_wavelengths": 1.84, "electronic_permittivity": 3.39, "refractive_index_at_589_nm": 1.88, "refractive_index_at_589_nm_by_polarisation": {"perpendicular to the ab plane": 1.82, "along a": 1.9, "along b": 1.9}, "birefringence_at_long_wavelengths": 0.073, "birefringence_at_589_nm": 0.08, "abbe_number": 32, "onset_of_direct_absorption_at_1_per_μm_eV": 4.32, "onset_above_band_gap_eV": 0.27, "onset_of_direct_absorption_at_10_per_μm_eV": 4.84, "direct_absorption_at_589_nm_per_μm": 0, "efficiency_of_an_ideal_solar_cell_0.5_μm_thick_by_direct_absorption_percent": 0.0}, "ground_state": {"method": "r²SCAN", "program": "dft", "energy_above_hull_meV_per_atom": 24, "magnetic_order": "none"}, "notes_on_the_results": {"notes": ["Every transition is moved up by 0.90 eV, which makes the least direct gap 4.26 eV, as in HSE06. The band gap in HSE06 is 4.05 eV, and without phonons nothing is absorbed between the two.", "The transition across r²SCAN's least direct gap, at Γ, is allowed: its Kane energy 2|p|²/m is 2.81 eV, as a mean over polarisations. That is summed over the 4 transitions within about 0.03 eV of the lowest. Another strong transition lies only 0.14 eV higher, and isn't counted.", "Some polarisation reaches 1 per μm at 4.30 eV, and at 4.40 eV all of them do, a spread of 0.10 eV. The first polarisation lies along b and the last nearly perpendicular to the ab plane, 90° apart.", "Up to 11 eV, the mean ε₂, smoothed by 0.1 eV, has a peak of 4.8 at 8.3 eV.", "The onsets share the error of HSE06's gap. In our tests on crystals other than halides to which it gave 4 to 6 eV, HSE06 missed 14 measured band gaps by 0.4 eV on average, nearly always too narrow, and 28 edges of absorption by as much, either way."]}, "run_times": {"this_property": ["HSE06 single point with band energies (12 atoms, 36 k-points, bands at 4 k-points): 15 s on 16 vCPUs (Intel Xeon).", "r²SCAN single point with independent-particle optics (12 atoms, 5×5×5 k-mesh, 90 bands, k·p interpolation between the k-points): 77 s on 4 vCPUs (Intel Xeon).", "r²SCAN single point with independent-particle optics (12 atoms, 5×5×5 k-mesh, 1 k-point for the optics, 24 empty bands): 25 s on 4 vCPUs (Intel Xeon).", "Together these used 11 vCPU-minutes."]}}